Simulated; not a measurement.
{"formula": "Sr3CaTe4", "space_group": "Cmmm", "property": "lattice thermal conductivity", "of": {"temperature_K": 300}, "method": {"name": "the phonons' Boltzmann equation with three-phonon, four-phonon and isotope scattering, and wave-like tunnelling between branches, on forces from r²SCAN+rVV10", "program": "The DFT code, phono3py 4.13 and FourPhonon 1.3, with our own scripts for the force constants", "known_error": "In our test of r²SCAN near 300 K on 44 crystals that are bonded in three dimensions, it lay typically 13% above single crystals' measured values and 50% above polycrystals', and one in ten was off by a factor of 2."}, "notes": ["Sr and Ca are ordered here on sites with like surroundings, over which a real sample may mix them at random. The conductivity is the ordered model's. Scattering by disorder is left out, so the disordered alloy's may be several times lower, above all where it mixes unlike masses.", "The conductivity is a mean over directions, for the perfect lattice as it is at 0 K, whether or not that survives to this temperature.", "The force constants were fitted to the forces in 140 randomly displaced supercells, with Born charges found by perturbation theory with r²SCAN.", "The strongest bonds set the cubic forces' share, which says little of a loosely held atom.", "The carriers' medians are weighted by the heat that each mode carries, and that of the free path needn't be the product of the other two. These medians follow whichever modes still carry the heat, so more scattering can raise them.", "Branches are counted from the lowest at each wavevector.", "The phonons' mesh has 1,530 wavevectors, and a listed mode's share of the heat is that of all its equivalent wavevectors together. The modes nearest Γ also stand for the longer waves that the mesh misses, so their shares, and those of the lowest frequencies, depend on the mesh.", "Tunnelling between branches is in the conductivity, and is left out of the shares of the heat and of the medians.", "An element's sites are numbered in the order in which the structure lists them.", "Wavevectors q are in the reciprocal axes of the conventional cell. After ≡ comes the shortest equivalent one.", "The values leave out spin–orbit coupling.", "The remaining notes are on the crystal's structure and ground state.", "The gap in r²SCAN+rVV10 is typically 20 to 30% too narrow, by our tests.", "With spin–orbit coupling a gap in r²SCAN+rVV10 is usually too narrow, so it needn't be nearer the real one than the gap without."], "structure": {"cell": {"a": 9.32, "b": 13.178, "c": 4.659}, "sites": [["Sr", "2a", 0, 0, 0], ["Sr", "4f", 0.25, 0.25, 0.5], ["Ca", "2b", 0.5, 0, 0], ["Te", "4h", 0.2584, 0, 0.5], ["Te", "4i", 0, 0.2543, 0]], "relaxed_in": "r²SCAN+rVV10", "starting_structure": "a calculated one from the Alexandria database"}, "values": {"conductivity_W_per_m_K": 7.2, "conductivity_by_axis_W_per_m_K": {"a": 7.2, "b": 6.6, "c": 7.7}, "isotopically_pure_conductivity_W_per_m_K": 7.3, "conductivity_in_100_nm_grains_W_per_m_K": 4.5, "conductivity_by_axis_within_one_100_nm_grain_W_per_m_K": {"a": 4.5, "b": 4.2, "c": 4.8}, "frequency_below_which_heat_is_carried_in_100_nm_grains_cm-1": {"50%": 61, "90%": 97}, "percent_of_heat_by_the_lowest_three_branches_in_100_nm_grains": 47, "lattice_thermal_diffusivity_mm2_per_s": 6.3, "isochoric_heat_capacity_MJ_per_m3_K": 1.13, "heat_carriers": {"median_free_path_nm": 34, "median_speed_km_per_s": 1.8, "median_lifetime_ps": 18, "percent_of_heat_capacity_that_carries_half_the_heat": 4.8}, "frequency_below_which_heat_is_carried_cm-1": {"50%": 50, "90%": 90}, "percent_of_heat_by_frequency_cm-1": {"0 to 10": 8, "10 to 20": 11, "20 to 30": 10, "30 to 40": 10, "40 to 50": 11, "50 to 60": 13, "60 to 70": 11, "70 to 80": 7, "80 to 90": 8, "90 to 100": 6, "over 100": 5}, "percent_of_heat_by_branch": {"1": 33, "2": 17, "3": 13, "4": 6, "5": 5, "6": 3, "7 to 24": 23}, "modes_that_carry_the_most_heat": [{"branch": 1, "at": "q = (1/9, 1/5, 1/17)", "equivalent_wavevectors": 8, "frequency_cm-1": 14, "speed_km_per_s": 1.9, "lifetime_ps": 450, "percent_of_heat": 2.5}, {"branch": 1, "at": "q = (0, 1/5, 0)", "equivalent_wavevectors": 2, "frequency_cm-1": 9, "speed_km_per_s": 1.8, "lifetime_ps": 1000, "percent_of_heat": 2.1}, {"branch": 1, "at": "q = (0, 0, 1/17)", "equivalent_wavevectors": 2, "frequency_cm-1": 8, "speed_km_per_s": 1.9, "lifetime_ps": 1200, "percent_of_heat": 2.0}, {"branch": 2, "at": "q = (1/9, 0, 1/17)", "equivalent_wavevectors": 4, "frequency_cm-1": 11, "speed_km_per_s": 1.8, "lifetime_ps": 730, "percent_of_heat": 2.0}, {"branch": 1, "at": "q = (1/9, 0, 0)", "equivalent_wavevectors": 2, "frequency_cm-1": 8, "speed_km_per_s": 1.9, "lifetime_ps": 1300, "percent_of_heat": 2.0}, {"branch": 1, "at": "q = (1/9, 0, 1/17)", "equivalent_wavevectors": 4, "frequency_cm-1": 11, "speed_km_per_s": 1.8, "lifetime_ps": 700, "percent_of_heat": 1.9}, {"branch": 2, "at": "q = (0, 1/5, 0)", "equivalent_wavevectors": 2, "frequency_cm-1": 10, "speed_km_per_s": 1.8, "lifetime_ps": 900, "percent_of_heat": 1.8}, {"branch": 1, "at": "q = (1/9, 2/5, 1/17)", "equivalent_wavevectors": 8, "frequency_cm-1": 21, "speed_km_per_s": 1.8, "lifetime_ps": 220, "percent_of_heat": 0.9}], "heat_capacity_weighted_anharmonic_linewidth_percent_of_frequency": 1.1, "cubic_forces_at_classical_thermal_displacements_percent_of_harmonic": 20, "four_phonon_percent_of_heat_carrying_phonons_scattering": 12, "tunnelling_percent_of_conductivity": 2}, "ground_state": {"method": "r²SCAN+rVV10", "program": "dft", "energy_above_hull_meV_per_atom": 8, "magnetic_order": "none"}, "notes_on_the_results": {"notes": ["The conductivity would be 16% higher without four-phonon scattering, and 1% lower in the relaxation-time approximation.", "Our own correction for the longest sound waves, which phono3py's mesh samples poorly, gives 6% of the conductivity.", "The grains' walls are taken to scatter every phonon. The conductivity in grains includes 0.18 W/(m K) of tunnelling, which was calculated again with the walls' scattering added to the modes' widths. The values by axis within one grain include tunnelling.", "By the fitted force constants, the lowest optical mode at Γ is 51 cm⁻¹, moving the atoms mostly along c, with 64% of its kinetic energy on Te (37% on Te1 and 27% on Te2) and 32% on Sr (20% on Sr2 and 12% on Sr1); and the lowest mode of the waves that double the cell, at the zone-boundary point q = (1, 0, 0) ≡ (0, 1, 0), is 38 cm⁻¹, with 59% of its kinetic energy on Te (59% on Te2) and 41% on Sr (41% on Sr2). Under 40 cm⁻¹ the fit can be off by tens of cm⁻¹, and can hide a weak instability. A mode can be low because its atoms are heavy, so these shares needn't show which atom is held most loosely.", "A separate calculation of its harmonic spectrum, by frozen waves, found no imaginary mode at its own wavevectors."]}, "run_times": {"this_property": ["Drawing of randomly displaced supercells: 1 s on 4 vCPUs (AMD EPYC).", "r²SCAN+rVV10 single point, 96 runs: from 5 s (40 atoms, 4 k-points) to 26 s (24 atoms, 3×3×3 k-mesh) on 16 vCPUs (AMD EPYC), summing to 21 min.", "r²SCAN+rVV10 single point, 48 runs: from 20 s to 28 s (both of those: 24 atoms, 2×2×2 k-mesh) on 4 vCPUs (AMD EPYC), summing to 20 min.", "r²SCAN DFPT permittivity and Born charges with their ground state (8 atoms, 54 k-points, further k-points of its own for the field's response): 32 s on 16 vCPUs (AMD EPYC).", "phono3py and FourPhonon, phonon Boltzmann transport with three-phonon scattering and randomly sampled four-phonon processes, after a fit of force constants to given forces (8 atoms, 1,530 three-phonon q-points): 4.0 min on 16 vCPUs (AMD EPYC).", "Together these used 8.0 vCPU-hours."]}}